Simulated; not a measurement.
{"property": "core-level binding energies and their shifts (XPS)", "surface": "hydroxylated anatase TiO₂(001), with 4.7 terminal OH per nm²", "species": "NF3 (nitrogen trifluoride), after a reaction on the surface. It is split into NO (with O from the slab, with no bond to the surface) and 3 × F (bonded to the surface's Ti). Within the adsorbate 3 F–N bonds opened. Within the slab 2 Ti–O bonds opened and 1 Ti–O bond formed.", "structure_from": "r²SCAN+rVV10 in our DFT code relaxed it, after a search with a learned potential. That search was for the whole adsorbate and met this product on the way, so other products may lie lower, and the barrier to it wasn't calculated. In that functional it lies at -4.58 eV from the clean slab and the free adsorbate.", "series": ["Core levels of the products of the adsorption of fluorinating gases on hydroxylated anatase TiO₂(001), with 4.7 terminal OH per nm², changing the gas", "Core levels of the products of the adsorption of the compounds MF3 on hydroxylated anatase TiO₂(001), with 4.7 terminal OH per nm², changing the central atom M", "Core levels of the products of the adsorption of NF3 on hydroxylated crystalline oxides, changing the oxide"], "slab": "The slab was cut from the bulk crystal, with 4 trilayers, of which the lowest 2 are held. Split water has opened every third row of its Ti–O–Ti bridges, at places that were sought with the learned potential PET-MAD and ranked in r²SCAN+rVV10. Its back has the same ending, which is held too. Here its cell has 12 H, 78 O, 36 Ti, N and 3 F in all, on 1.28 nm², which makes 0.78 of the added species per nm². The spacing of the opened rows is this cell's, and the slab leaves out the real clean face's reconstruction. One OH in six gives no hydrogen bond.", "definition": "A binding energy is the energy that takes one electron out of that atom's core shell, with the other electrons relaxed and the nuclei held, as in the main line of an X-ray photoelectron spectrum (XPS). It counts from the clean face's vacuum level, with the substrate's own lines held where they are on the clean face, as spectra are aligned in practice. A measured spectrum counts from the sample's Fermi level, and so lies several eV lower, so it's the distances between the lines here, the substrate's included, that compare with one. A shift is this line less the other, so that a positive one is a higher binding energy. Its initial-state part is the change in the depth of the shell's Kohn–Sham level without a hole, and its final-state part is the rest, which is negative where the hole is better screened. Satellites, multiplets and vibrations are left out.", "method": "Plane-wave PAW DFT in VASP 6.6.1, in r²SCAN, HSE06 and PBEsol, all on that one structure, with a cutoff of 450 eV, real-space projectors, Gaussian smearing of 0.05 eV, a shifted 2×2 mesh, and the Coulomb kernel cut off across the vacuum. The PAW files are H, O, Ti_sv, N_GW and F. Each energy is the difference of two self-consistent total energies, with and without the hole (ΔSCF). The hole is spherical and has no spin, and the rest of the core is frozen. The runs have no spin. The electron leaves the slab. Our own classical correction turns the thin slab, with a hole in every cell, into a thick solid with one hole. It treats the hole as a charge in a layered dielectric (after Komsa and Pasquarello, Phys. Rev. Lett. 110, 095505, 2013), whose permittivity is the slab's own answer to a field in r²SCAN. With a hole the bands' fillings are held, with few or no empty bands, so VASP's warnings of too few bands and of their order are expected. The energy is minimised until a step gains under 3 meV, or for at most 16 steps (twice, if those still gain over 30), in PBEsol from the ground state's orbitals, and then in each other functional from the last one's. That aims at the state which grows out of the ground state, though where the hole pulls an empty level down, electrons can drift into it. HSE06 took one point of that mesh, plus r²SCAN's change from there to the whole mesh. Charges are Bader's, from critic2, and count the hole's own. They're only a rough guide to a shift, since a hole makes its atom's basin swell, and the border between two atoms of one element moves easily. So a species' gain of Bader electrons overstates what the hole draws from the slab, most of all where its atom is bonded to the surface. A bond here is a distance within about 0.4 Å of the sum of two covalent radii.", "scale": "The calculation gives only differences, so each functional is made to match one measured line of each element, which no shift depends on: F 1s at 694.31 eV in HF gas (as given by Beach, 1985); N 1s at 405.52 eV in NH3 gas (as given by Jana and Herbert, 2023); Ti 2p3/2 at 453.8 eV from the Fermi level in titanium (as given by the X-Ray Data Booklet), with HSE06 made to match r²SCAN on TiCl4 gas instead; O 1s at 539.9 eV in H2O gas (as given by Ozaki et al., 2016). ", "known_errors": "Our lab check was on OH, water and small molecules on oxides, half of them on TiO₂. r²SCAN missed 14 measured shifts between two lines of one element in one sample by 0.30 eV on average, or 11% of their mean size (HSE06 by 0.31 eV and PBEsol by 0.29 eV), and by 1.1 at most, and had the right sign in 14 of the 14 of 0.2 eV or more. It missed 4 distances between lines of unlike elements by 0.34 eV on average, or 0.16% (HSE06 by 0.26 eV and PBEsol by 0.53 eV), and by 0.5 at most. That met our own marks. It had no case like this one, with such a species on this sort of substrate, so these values' errors may be larger. A transition metal's own line in a compound is less sure: r²SCAN missed 6 measured shifts of Ti, Cr, Fe and Co between gases by 0.45 eV on average, or 18% (HSE06 by 0.30 eV). The scale of Ti is set in a metallic crystal, and carries over to other materials less well. On such scales r²SCAN's binding energies of gases were off from measurements by -0.1 to +0.1 eV for Sn, -1.2 to -0.3 eV for Ti, -1.1 to -0.3 eV for Cr, +0.3 to +0.4 eV for Fe and +0.2 to +0.9 eV for Co (at most 0.3%), and no other element was tested. A distance between such a line and another element's has that error too, and shifts between like compounds should be surer. On the molecules by which we chose the PAW files, r²SCAN's shifts differed on average from those of all-electron PySCF, whose whole core relaxes, by 0.03 eV for F (3%; 8 molecules; 0.01 eV in the final-state part alone), 0.04 eV for N (1%; 8 molecules; 0.02 eV in the final-state part alone), 0.09 eV for Ti (3%; 3 molecules; 0.10 eV in the final-state part alone) and 0.03 eV for O (2%; 8 molecules; 0.05 eV in the final-state part alone). In tests on a few insulators and semiconductors, a line moved by 0.03 eV on average and 0.16 at most with the holes twice as far apart, at the same coverage (21 holes, in PBEsol); by 0.03 eV on average and 0.10 at most with a thicker slab (9 holes, in PBEsol); by 0.01 eV on average and 0.08 at most with a finer k-mesh (15 holes, in PBEsol); by 0.03 eV on average and 0.13 at most with a cutoff of 600 eV and exact projectors (9 holes, in r²SCAN). Between our thin slabs of one compound, the distance of the substrate's own lines from each other varies by up to about 0.4 eV (0.7 in SrTiO₃). No shift of a surface species from a free molecule was checked against measurements, and such a one also has the error of the face's vacuum level. The lines are for this coverage, and include the field of the species in the other cells. In three PBEsol tests outside metals, a quarter of the coverage moved a line by 0.14 to 0.37 eV, or 14 to 27% of the species' change to the vacuum level. A line also depends on its structure: bonds 0.02 Å shorter moved one molecule's Hf 4f by 0.22 eV.", "substrate": {"about": "Its own lines are of a hole on one atom near the clean slab's middle, which is only 5 Å under its outermost atoms, moved by their initial-state shifts to the mean of that element's atoms there.", "binding_energy_eV": {"Ti 2p3/2": {"r²SCAN": 463.5, "HSE06": 463.84, "PBEsol": 463.03}, "O 1s": {"r²SCAN": 535.65, "HSE06": 535.76, "PBEsol": 535.69}}, "standard_deviation_of_those_atoms'_levels_in_r²SCAN_eV": {"Ti": 0.06, "O": 0.12}, "electronic_permittivity_in_the_slab's_middle_in_r²SCAN": 5.7, "change_of_the_vacuum_level_from_the_clean_face's_in_r²SCAN_eV": -0.73}, "lines": [{"line": "F 1s", "atom": "F1", "which_is": "F, bonded to 2 Ti of the surface", "atoms_like_it_with_itself": 1, "bond_lengths_ang": {"surface Ti": [1.9, 2.01]}, "height_over_the_clean_face's_outermost_heavy_atom_ang": -1.6, "binding_energy_eV": {"r²SCAN": 690.54, "HSE06": 690.61, "PBEsol": 690.38}, "shifts": [{"from": "free NF3's F bonded to N", "eV": {"r²SCAN": -4.25, "HSE06": -4.24, "PBEsol": -4.39}, "initial-state_part_in_r²SCAN_eV": -2.02, "final-state_part_in_r²SCAN_eV": -2.23}], "in_r²SCAN": {"bader_charge_without_and_with_the_hole_e": [-0.73, -0.01], "species'_gain_of_bader_electrons_with_the_hole": 0.27, "correction_for_the_hole's_images_already_included_eV": 2.29}}, {"line": "N 1s", "atom": "N2", "which_is": "N, bonded to O of the surface", "atoms_like_it_with_itself": 1, "bond_lengths_ang": {"surface O": [1.09]}, "height_over_the_clean_face's_outermost_heavy_atom_ang": 1.2, "binding_energy_eV": {"r²SCAN": null, "HSE06": null, "PBEsol": null}}, {"line": "F 1s", "atom": "F3", "which_is": "F, bonded to Ti of the surface", "atoms_like_it_with_itself": 2, "bond_lengths_ang": {"surface Ti": [1.87]}, "height_over_the_clean_face's_outermost_heavy_atom_ang": 0.3, "binding_energy_eV": {"r²SCAN": 689.95, "HSE06": 690.03, "PBEsol": 689.89}, "shifts": [{"from": "free NF3's F bonded to N", "eV": {"r²SCAN": -4.84, "HSE06": -4.82, "PBEsol": -4.88}, "initial-state_part_in_r²SCAN_eV": -2.26, "final-state_part_in_r²SCAN_eV": -2.58}], "in_r²SCAN": {"bader_charge_without_and_with_the_hole_e": [-0.65, 0.02], "species'_gain_of_bader_electrons_with_the_hole": 0.34, "range_of_the_like_atoms'_initial-state_shifts_from_this_one_eV": [0.0, 0.24], "correction_for_the_hole's_images_already_included_eV": 2.47}}, {"line": "Ti 2p3/2", "atom": "Ti4", "which_is": "surface Ti bonded to 4 O, and to 2 F of the species", "atoms_like_it_with_itself": 1, "bond_lengths_ang": {"O": [1.75, 1.92, 1.93, 2.06], "species F": [1.87, 2.01]}, "height_over_the_clean_face's_outermost_heavy_atom_ang": -1.6, "binding_energy_eV": {"r²SCAN": 463.65, "HSE06": 463.96, "PBEsol": 463.2}, "shifts": [{"from": "the substrate's own line", "eV": {"r²SCAN": 0.16, "HSE06": 0.12, "PBEsol": 0.16}, "initial-state_part_in_r²SCAN_eV": -0.17, "final-state_part_in_r²SCAN_eV": 0.33}], "in_r²SCAN": {"bader_charge_without_and_with_the_hole_e": [2.37, 2.18], "correction_for_the_hole's_images_already_included_eV": 2.27}}, {"line": "Ti 2p3/2", "atom": "Ti5", "which_is": "surface Ti bonded to 4 O, and to 2 F of the species", "atoms_like_it_with_itself": 1, "bond_lengths_ang": {"O": [1.88, 1.9, 1.92, 1.93], "species F": [1.9, 2.0]}, "height_over_the_clean_face's_outermost_heavy_atom_ang": -1.7, "doubt": "Its energy was slow to settle, probably as electrons drifted into a level that the hole pulls down. So every functional's value may include some or all of that transfer, and a measured line may be split, or lie higher. ", "binding_energy_eV": {"r²SCAN": 463.98, "HSE06": 464.37, "PBEsol": 463.47}, "shifts": [{"from": "the substrate's own line", "eV": {"r²SCAN": 0.48, "HSE06": 0.53, "PBEsol": 0.44}, "initial-state_part_in_r²SCAN_eV": 0.24, "final-state_part_in_r²SCAN_eV": 0.24}], "in_r²SCAN": {"bader_charge_without_and_with_the_hole_e": [2.38, 2.18], "correction_for_the_hole's_images_already_included_eV": 2.25}}, {"line": "O 1s", "atom": "O6", "which_is": "surface O bonded to N of the species", "atoms_like_it_with_itself": 1, "bond_lengths_ang": {"species N": [1.09]}, "height_over_the_clean_face's_outermost_heavy_atom_ang": 1.1, "binding_energy_eV": {"r²SCAN": null, "HSE06": null, "PBEsol": null}}, {"line": "Ti 2p3/2", "atom": "Ti7", "which_is": "surface Ti bonded to 6 O", "atoms_like_it_with_itself": 1, "bond_lengths_ang": {"O": [1.81, 1.86, 1.95, 1.99, 2.08, 2.09]}, "height_over_the_clean_face's_outermost_heavy_atom_ang": -1.5, "binding_energy_eV": {"r²SCAN": 463.45, "HSE06": 463.72, "PBEsol": 463.0}, "shifts": [{"from": "the substrate's own line", "eV": {"r²SCAN": -0.05, "HSE06": -0.12, "PBEsol": -0.04}, "initial-state_part_in_r²SCAN_eV": -0.35, "final-state_part_in_r²SCAN_eV": 0.3}], "in_r²SCAN": {"bader_charge_without_and_with_the_hole_e": [2.35, 2.15], "correction_for_the_hole's_images_already_included_eV": 2.3}}, {"line": "O 1s", "atom": "O8", "which_is": "surface O bonded to H and 2 Ti", "atoms_like_it_with_itself": 1, "bond_lengths_ang": {"H": [0.97], "Ti": [1.9, 2.08]}, "height_over_the_clean_face's_outermost_heavy_atom_ang": -1.2, "binding_energy_eV": {"r²SCAN": 537.17, "HSE06": 537.26, "PBEsol": 537.09}, "shifts": [{"from": "the substrate's own line", "eV": {"r²SCAN": 1.52, "HSE06": 1.51, "PBEsol": 1.4}, "initial-state_part_in_r²SCAN_eV": 0.35, "final-state_part_in_r²SCAN_eV": 1.17}], "in_r²SCAN": {"bader_charge_without_and_with_the_hole_e": [-1.26, -0.84], "correction_for_the_hole's_images_already_included_eV": 2.33}}], "agreement_of_the_functionals": {"shifts_whose_sign_they_agree_on": 5, "shifts_whose_sign_they_disagree_on": 0, "other_shifts_within_0.1_eV_of_zero_in_one_or_more": 1, "their_mean_span": "0.09 eV, or 5% of the shifts' mean size"}, "clean_face's_top_atoms'_binding_energies_in_r²SCAN_eV": ["O bonded to H and Ti, 0.1 Å deep: 536.17", "O bonded to H and Ti, 0.1 Å deep: 536.97", "Ti bonded to 5 O, 1.7 Å deep: 463.21", "O bonded to 2 Ti, 0.9 Å deep: 535.73", "O bonded to 3 Ti, 1.9 Å deep: 535.79", "O bonded to 3 Ti, 3.5 Å deep: 535.63"], "structure": {"about": "In Å, with z along the outward normal. The atoms with lines are numbered, and the rest of the species and the slab's nearest atoms follow.", "cell_ang": [[11.325, 0.0, 0.0], [0.0, 11.325, 0.0], [0.0, 0.0, 23.0]], "atoms": ["F1 0.00 0.00 0.00", "N2 -0.77 0.16 2.81", "F3 -0.17 -1.71 1.84", "Ti4 -0.02 -2.01 0.00", "Ti5 0.00 1.89 -0.13", "O6 -1.84 0.23 2.66", "Ti7 0.01 -5.56 0.10", "O8 -0.04 3.71 0.42", "F 0.05 1.68 1.86", "H -0.12 3.75 1.38", "O -0.02 -3.75 0.17", "O 0.00 -5.69 1.95", "O -0.01 2.02 -2.01", "O -1.88 -1.82 -0.46", "O 1.90 1.78 -0.43", "O 1.84 -1.84 -0.45", "O -1.90 1.74 -0.43", "O 1.90 -5.64 -0.38", "O -1.93 -5.64 -0.36", "O -0.02 -1.90 -2.06", "O -0.01 -5.77 -1.97", "H -0.01 -4.88 2.46", "O -3.77 -0.22 0.66", "H 2.89 2.34 2.12", "Ti 1.93 1.90 -2.41", "Ti -1.95 1.89 -2.39", "Ti 1.81 -1.88 -2.42", "Ti -1.85 -1.87 -2.42", "Ti 1.87 -5.70 -2.35", "O -3.68 2.44 1.55", "Ti -1.88 -5.69 -2.35", "O 1.84 0.01 -2.83", "O -1.88 0.02 -2.84"]}, "run_times": ["the ground state of a slab in VASP, in PBEsol and then r²SCAN, with its answer to a field (130 atoms): 1,129 s on 16 vCPUs (AMD EPYC).", "the ground state of a slab in VASP, in PBEsol and then r²SCAN and then HSE06 (130 atoms): 3,033 s on 16 vCPUs (AMD EPYC).", "a core hole of a slab in VASP, in PBEsol and then r²SCAN, 8 runs (130 atoms): 624 to 1,308 s each on 16 vCPUs (AMD EPYC, Intel Xeon).", "a core hole of a slab in VASP, in PBEsol and then r²SCAN and then HSE06, 8 runs (130 atoms): 1,819 to 3,211 s each on 16 vCPUs (AMD EPYC, Intel Xeon).", "a core hole of a slab in VASP, in r²SCAN, 2 runs (130 atoms): 1,542 to 1,551 s each on 16 vCPUs (AMD EPYC).", "a core hole of a slab in VASP, in r²SCAN and then HSE06, 2 runs (130 atoms): 3,826 to 3,902 s each on 16 vCPUs (AMD EPYC)."]}